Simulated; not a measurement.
{"formula": "SnS2", "space_group": "P-3m1", "property": "the optical frequencies, with the atoms that move in each", "method": {"name": "lattice dynamics at Γ, starting from the crystal as relaxed in LAK", "program": "VASP 6.6.1", "run_in": "LAK", "as_run": ["VASP calculated the vibrations at Γ from displacements in LAK, for the relaxed crystal."], "in_general": "The harmonic frequencies at the zone centre of the primitive cell are calculated in the ground state's own method and magnetic order, for a metal or an insulator. They leave out the longitudinal shift, anharmonicity and the rest of the zone, so they can't show that a crystal is stable. Against 15 or more crystals' measurements, r²SCAN's and HSE06's highest frequency was typically 2 or 3% off, more if soft. Our DFT code gives the force constants, or VASP the forces on displaced atoms, from which our own scripts take them. The scripts impose the crystal's symmetry and the acoustic sum rule, and find the modes."}, "notes": ["VASP calculated the vibrations at Γ from displacements in LAK, for the relaxed crystal."], "values": {"lowest_optical_vibration_at_Γ_in_cm⁻¹": 204, "highest_vibration_at_Γ_without_the_longitudinal_shift_in_cm⁻¹": 338}, "structure": {"cell": {"a": 3.719, "c": 6.129}, "sites": [["Sn", "1a", 0, 0, 0], ["S", "2d", "1/3", "2/3", 0.2368]], "relaxed_in": "LAK", "starting_structure": "a measured one from the Crystallography Open Database"}, "notes_on_the_results": {"notes": ["Optical vibrations at Γ in cm⁻¹, each with the element that has the largest share of its kinetic energy: 204 (×2, 65% S), 207 (×2, 100% S), 313 (100% S), 338 (65% S). In a polar crystal these are the transverse frequencies.", "Each element's frequency in cm⁻¹, if one of its atoms moved in every primitive cell, all in step, with the other atoms held, as a root mean square over sites and directions: Sn 152 and S 228. That leaves out the forces between an atom and its own copies, the nearest 3.7 Å away, so an atom that moved alone could be far faster. The root mean square of all the frequencies at Γ, with the three acoustic ones as zero, is 206 cm⁻¹."]}, "run_times": {"this_calculation": ["VASP, LAK forces in one displaced cell for Γ phonons, 4 runs (3 atoms, 243 k-points): 32 to 53 s each on 16 vCPUs, summing to 3.0 min."]}}